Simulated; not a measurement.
{"formula": "YInWO6", "space_group": "P4_2nm", "property": "Seebeck coefficient against doping and temperature", "of": {"carriers": "electrons"}, "method": {"name": "Boltzmann equation at a constant relaxation time, on r²SCAN's bands with spin–orbit coupling", "program": "The DFT code and BoltzTraP2 26.3.1", "known_error": "In our only tests with gaps over 1 eV in r²SCAN, on three oxides and TiCoSb, whose gaps reach 2.2 eV, it fell short of all 14 measured coefficients, typically by a third. Our checks add no k-points between the lines that a note describes, so a value can occasionally be off by several times what they show, above all where many bands cross near an edge, as in a supercell."}, "notes": ["Each mass is that of one parabolic band with as many electrons and the same conductivity or Seebeck coefficient.", "The values without an axis are for grains of all orientations side by side.", "While one sign of carrier conducts, the coefficient depends on how the relaxation time changes with energy, and not on its length. The second set of values has scattering in proportion to the density of states, which in doped crystals missed measurements by more, nearly always falling short, and sometimes had the wrong sign.", "The highest power factor is sought among the dopings of 10¹⁷ to 10²¹ per cm³ that give the coefficient the carriers' own sign, and leave the Fermi level within 0.5 eV of the gap.", "Doping only moves the Fermi level in the static crystal's bands, which is crude at 10²¹ per cm³. Phonon drag and polarons are left out, and whether the crystal can be so doped or so heated isn't calculated.", "The remaining notes are on the crystal's structure and ground state.", "The gap in r²SCAN is typically 20 to 30% too narrow, by our tests."], "structure": {"cell": {"a": 4.895, "c": 9.72}, "sites": [["Y", "2a", 0, 0, 0], ["In", "2a", 0, 0, 0.3306], ["W", "2a", 0, 0, 0.6669], ["O", "4c", 0.1806, 0.1806, 0.514], ["O", "4c", 0.1905, 0.1905, 0.8077], ["O", "4c", 0.2213, 0.2213, 0.1706]], "relaxed_in": "r²SCAN", "starting_structure": "a calculated one from the Alexandria database"}, "values": {"net_doping_per_cm3": [1e+18, 1e+19, 1e+20, 1e+21], "seebeck_coefficient_microvolt_per_K": {"300 K": [-667, -469, -272, -95], "600 K": [-734, -536, -338, -143], "900 K": [-765, -567, -368, -170]}, "seebeck_coefficient_with_scattering_by_density_of_states_microvolt_per_K": {"300 K": [-631, -433, -236, -53], "600 K": [-695, -497, -299, -107], "900 K": [-734, -535, -337, -141]}, "seebeck_coefficient_by_axis_microvolt_per_K": {"a": {"300 K": [-668, -470, -274, -100], "600 K": [-740, -541, -343, -150], "900 K": [-770, -572, -373, -174]}, "c": {"300 K": [-666, -468, -270, -88], "600 K": [-728, -529, -331, -135], "900 K": [-759, -560, -362, -163]}}, "conductivity_over_relaxation_time_1e18_per_ohm_m_s": {"300 K": [0.01, 0.1, 1.0, 9.3], "600 K": [0.0084, 0.084, 0.83, 7.4], "900 K": [0.0067, 0.066, 0.66, 5.9]}, "conductivity_over_relaxation_time_by_axis_1e18_per_ohm_m_s": {"a": {"300 K": [0.0079, 0.079, 0.79, 7.4], "600 K": [0.0068, 0.068, 0.68, 6.1], "900 K": [0.0055, 0.055, 0.55, 4.9]}, "c": {"300 K": [0.014, 0.14, 1.4, 13], "600 K": [0.012, 0.12, 1.1, 9.9], "900 K": [0.0089, 0.089, 0.88, 7.7]}}, "fermi_level_above_the_conduction_band_bottom_eV": {"300 K": [-0.14, -0.08, -0.02, 0.08], "600 K": [-0.33, -0.21, -0.09, 0.05], "900 K": [-0.55, -0.37, -0.19, 0.01]}, "conductivity_mass_in_electron_masses": {"300 K": [2.8, 2.8, 2.8, 3.0], "600 K": [3.3, 3.3, 3.4, 3.8], "900 K": [4.2, 4.2, 4.3, 4.8]}, "seebeck_mass_in_electron_masses": {"300 K": [3.8, 3.8, 3.8, 3.4], "600 K": [3.2, 3.2, 3.2, 2.9], "900 K": [2.7, 2.7, 2.7, 2.4]}, "highest_power_factor_over_relaxation_time_1e10_W_per_m_K2_s": {"300 K": 10, "600 K": 16, "900 K": 17}, "doping_at_that_power_factor_per_cm3": {"300 K": 4e+20, "600 K": 6e+20, "900 K": 8e+20}, "seebeck_coefficient_at_that_power_factor_microvolt_per_K": {"300 K": -160, "600 K": -181, "900 K": -193}, "gap_of_these_bands_eV": 2.81}, "ground_state": {"method": "r²SCAN", "program": "dft", "energy_above_hull_meV_per_atom": 68, "magnetic_order": "none"}, "notes_on_the_results": {"notes": ["The bands have a gap of 2.81 eV, against a gap of 2.84 eV without spin–orbit coupling.", "Within 0.3 eV of their bottom, the conduction bands have minima at a point near k = (0.39, 0.39, 0.5) (one valley, in one spin–orbit branch), at Γ (one valley, 0.01 eV higher) and at M (one valley, in one spin–orbit branch, 0.24 eV higher). Here k is in the reciprocal axes of the conventional cell. Valleys with a barrier of under 15 meV between them count as one. Where the coupling parts the spins, a valley that is named for a point may lie beside it. Where two bands cross, the interpolation can make the crossing look like a valley.", "The sums count the calculated bands' states within 1.2 eV of the band edges, with BoltzTraP2's limit on the Fermi function's argument (fd._FD_XMAX) set to 60. For the second set, our script finds the mean squared velocity at each energy in bins of 0.005 meV, on up to eight randomly shifted k-meshes.", "BoltzTraP2 interpolated the bands from 265 k-points that symmetry leaves distinct, and misses further points near the edges by about 1 meV. The crystal's lattice planes lie up to 9.7 Å apart, so each k-point near a band edge was put on a line of 12 across the zone, at right angles to those planes. As a check, the sums were repeated with lines of half as many, and with a Fourier series that is smoother from one line to the next, each time with other random shifts. That changes the given tables of Seebeck coefficients and conductivities by 1% or less, with a coefficient's size taken as at least 86 μV/K and at most 500."]}, "run_times": {"this_property": ["r²SCAN+SOC single point with band energies, 3 runs (18 atoms, 75 k-points): from 17 s (bands at 3 k-points) to 37 s (bands at 107 k-points) on 16 vCPUs (Intel Xeon), summing to 85 s.", "r²SCAN+SOC single point with band energies (18 atoms, 75 k-points, bands at 167 k-points): 2.8 min on 16 vCPUs (Intel Xeon).", "BoltzTraP2, band interpolation and Boltzmann transport, 3 runs (18 atoms, 32 bands): from 35 s (265 irreducible k-points) to 51 s (144 irreducible k-points) on 4 vCPUs (AMD EPYC), summing to 2.2 min.", "BoltzTraP2, band interpolation and search for valleys (18 atoms, 32 bands, 104 irreducible k-points): 3 s on 4 vCPUs (AMD EPYC).", "Together these used 76 vCPU-minutes."]}}